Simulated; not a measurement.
{"material": "Ag(001) on TiSi₂(111) (C54 structure)", "family": "metal films on silicides and a germanide", "design": {"metal": "Ag(001)", "substrate": "TiSi2(111)"}, "interface": "Ag(001) on TiSi₂(111) (C54 structure)", "metal_structure": "fcc", "model": "A clean film on a clean face, at 0 K. It is strained to a common cell with at least six of its atoms to a layer, and never to a smaller one or a multiple of that, even where the two lattices match, so it usually meets the face at many different sites. The work of adhesion is the work to part them, or twice the metal's surface energy if that is less. The contact angle follows from it by the Young–Dupré equation.", "method": "r²SCAN+rVV10 with PAW at 450 eV, in the DFT code. The learned potential PET-MAD searched for the face's reconstruction and the film's placing, and DFT relaxed the lowest that it found, with the ceramic's lower half held and the film's outer layers rigid. There is no dipole correction. Each material's crystal and surface energy, and an insulator's band edges, were calculated once beforehand, and aren't among this design's timed runs.", "check_against_measurements": {"summary": "No measurement of wetting was found for these crystals, so the values are unchecked. On insulating oxides and halides, the same method's changes were 0.73 J/m² off, against 0.84 for predicting none.", "properties": {}}, "caution": "Some of these results are doubtful; see the notes after them.", "work_of_adhesion_J_per_m2": 1.82, "work_to_part_J_per_m2": 1.82, "work_to_part_before_sides_relax_J_per_m2": 1.96, "work_to_part_by_PET_MAD_J_per_m2": 1.52, "given_back_as_sides_relax_J_per_m2": {"film": 0.1, "ceramic": 0.03}, "contact_angle_degrees": 66, "metal_surface_energy_J_per_m2": 1.29, "ceramic_surface_energy_mean_of_both_faces_J_per_m2": 1.87, "first_layer_above_highest_ceramic_atom_angstrom": 1.77, "first_layer_to_nearest_ceramic_atom": {"Ag–Si": {"least_angstrom": 2.47, "mean_angstrom": 2.55, "film_atoms": 8, "film_atoms_near_the_least": 8, "near_means_within_angstrom": 0.35}, "Ag–Ti": {"least_angstrom": 2.92, "mean_angstrom": 3.32, "film_atoms": 8, "film_atoms_near_the_least": 5, "near_means_within_angstrom": 0.35}}, "in_the_top_angstrom_of_a_cell_of_the_bare_face": "2 Si and 1 Ti", "area_angstrom2": 67.4, "film_principal_strains": [0.0308, -0.0162], "angle_as_laid_between_film_shortest_in_plane_bond_and_face_shortest_repeat_degrees": 38.5, "k_mesh": [5, 2, 1], "crystals": ["TiSi₂ is indexed in Fddd, with a = 4.771 Å, b = 8.210 Å, c = 8.514 Å, as DFT relaxed it. It started from the Crystallography Open Database's entry 1532210, which PET-MAD relaxed first."], "structure_relaxed_by_PET_MAD": {"cell_angstrom": [[-3.549, 4.73, 0.0], [-10.694, -4.73, 0.0], [0.0, 0.0, 29.324]], "elements": ["Si", "Si", "Si", "Si", "Si", "Si", "Ti", "Ti", "Ti", "Ti", "Ti", "Ti", "Si", "Si", "Si", "Si", "Si", "Si", "Si", "Si", "Si", "Si", "Si", "Si", "Ti", "Ti", "Ti", "Ti", "Ti", "Ti", "Si", "Si", "Si", "Si", "Si", "Si", "Si", "Si", "Si", "Si", "Si", "Si", "Ti", "Ti", "Ti", "Ti", "Ti", "Ti", "Si", "Si", "Si", "Si", "Si", "Si", "Ag", "Ag", "Ag", "Ag", "Ag", "Ag", "Ag", "Ag", "Ag", "Ag", "Ag", "Ag", "Ag", "Ag", "Ag", "Ag", "Ag", "Ag", "Ag", "Ag", "Ag", "Ag", "Ag", "Ag", "Ag", "Ag", "Ag", "Ag", "Ag", "Ag", "Ag", "Ag"], "positions_angstrom": [[-4.87, -2.09, 5.5], [-3.672, 2.64, 5.5], [-9.618, -2.09, 5.5], [-7.14, 0.714, 6.138], [-2.392, 0.714, 6.138], [-11.888, 0.714, 6.138], [-5.983, 2.984, 6.47], [-11.929, -1.746, 6.47], [-7.182, -1.746, 6.47], [-4.811, 0.208, 7.251], [-10.757, -4.522, 7.251], [-9.558, 0.208, 7.251], [-8.353, 2.415, 7.841], [-3.605, 2.415, 7.841], [-9.552, -2.315, 7.841], [-2.414, -0.378, 8.609], [-11.909, -0.378, 8.609], [-7.161, -0.378, 8.609], [-6.039, 1.83, 8.888], [-11.986, -2.9, 8.888], [-7.238, -2.9, 8.888], [-4.847, -0.939, 9.843], [-3.648, 3.791, 9.843], [-9.595, -0.939, 9.843], [-8.366, 1.25, 10.164], [-3.618, 1.25, 10.164], [-9.564, -3.48, 10.164], [-6.001, 3.162, 11.082], [-11.952, -1.569, 11.081], [-7.204, -1.564, 11.077], [-5.963, 0.624, 11.41], [-1.212, 0.623, 11.408], [-10.711, 0.62, 11.39], [-8.337, 2.58, 12.368], [-3.586, 2.583, 12.374], [-9.55, -2.143, 12.369], [-8.422, 0.079, 12.623], [-3.672, 0.072, 12.614], [-13.166, 0.075, 12.624], [-6.026, 2.007, 13.424], [-11.987, -2.726, 13.422], [-7.248, -2.728, 13.37], [-1.24, -0.515, 14.014], [-10.751, -0.508, 14.006], [-6.006, -0.523, 13.992], [-8.362, 1.386, 14.774], [-3.613, 1.376, 14.744], [-9.555, -3.323, 14.757], [-3.713, -1.101, 15.142], [-13.179, -1.06, 15.225], [-8.454, -1.053, 15.178], [-5.945, 1.559, 15.771], [-11.885, -3.047, 15.785], [-7.117, -3.002, 15.696], [-6.185, 4.836, 17.267], [-7.763, 7.409, 17.289], [-9.222, 4.519, 17.597], [-11.669, 2.715, 17.721], [-13.908, 0.822, 17.639], [-7.482, 2.228, 17.672], [-13.198, 5.083, 17.531], [-15.594, 3.38, 17.681], [-3.365, 3.665, 19.76], [-5.171, 6.011, 19.701], [-7.339, 4.21, 19.751], [-9.557, 2.437, 19.676], [-11.784, 0.667, 19.702], [-9.077, 6.59, 19.712], [-11.312, 4.81, 19.684], [-13.604, 3.046, 19.715], [-5.343, 3.928, 21.786], [-7.117, 6.293, 21.786], [-9.347, 4.519, 21.786], [-11.577, 2.745, 21.786], [-13.807, 0.972, 21.786], [-7.572, 2.154, 21.786], [-13.351, 5.11, 21.786], [-15.581, 3.337, 21.786], [-3.34, 3.632, 23.824], [-5.115, 5.997, 23.824], [-7.345, 4.224, 23.824], [-9.574, 2.45, 23.824], [-11.804, 0.676, 23.824], [-9.119, 6.589, 23.824], [-11.349, 4.815, 23.824], [-13.579, 3.041, 23.824]]}, "structure_relaxed_by_DFT": {"cell_angstrom": [[-3.549, 4.73, 0.0], [-10.694, -4.73, 0.0], [0.0, 0.0, 29.324]], "elements": ["Si", "Si", "Si", "Si", "Si", "Si", "Ti", "Ti", "Ti", "Ti", "Ti", "Ti", "Si", "Si", "Si", "Si", "Si", "Si", "Si", "Si", "Si", "Si", "Si", "Si", "Ti", "Ti", "Ti", "Ti", "Ti", "Ti", "Si", "Si", "Si", "Si", "Si", "Si", "Si", "Si", "Si", "Si", "Si", "Si", "Ti", "Ti", "Ti", "Ti", "Ti", "Ti", "Si", "Si", "Si", "Si", "Si", "Si", "Ag", "Ag", "Ag", "Ag", "Ag", "Ag", "Ag", "Ag", "Ag", "Ag", "Ag", "Ag", "Ag", "Ag", "Ag", "Ag", "Ag", "Ag", "Ag", "Ag", "Ag", "Ag", "Ag", "Ag", "Ag", "Ag", "Ag", "Ag", "Ag", "Ag", "Ag", "Ag"], "positions_angstrom": [[-4.87, -2.09, 5.5], [-3.672, 2.64, 5.5], [-9.618, -2.09, 5.5], [-7.14, 0.714, 6.138], [-2.392, 0.714, 6.138], [-11.888, 0.714, 6.138], [-5.983, 2.984, 6.47], [-11.929, -1.746, 6.47], [-7.182, -1.746, 6.47], [-4.811, 0.208, 7.251], [-10.757, -4.522, 7.251], [-9.558, 0.208, 7.251], [-8.353, 2.415, 7.841], [-3.605, 2.415, 7.841], [-9.552, -2.315, 7.841], [-2.414, -0.378, 8.609], [-11.909, -0.378, 8.609], [-7.161, -0.378, 8.609], [-6.039, 1.83, 8.888], [-11.986, -2.9, 8.888], [-7.238, -2.9, 8.888], [-4.847, -0.939, 9.843], [-3.648, 3.791, 9.843], [-9.595, -0.939, 9.843], [-8.366, 1.25, 10.164], [-3.618, 1.25, 10.164], [-9.564, -3.48, 10.164], [-6.024, 3.164, 11.071], [-11.974, -1.568, 11.06], [-7.225, -1.565, 11.061], [-5.98, 0.624, 11.409], [-1.233, 0.626, 11.413], [-10.727, 0.619, 11.392], [-8.356, 2.585, 12.36], [-3.604, 2.595, 12.365], [-9.567, -2.135, 12.352], [-8.425, 0.07, 12.624], [-3.68, 0.068, 12.622], [-13.168, 0.065, 12.624], [-6.031, 2.003, 13.431], [-11.984, -2.729, 13.436], [-7.249, -2.733, 13.381], [-1.268, -0.532, 14.033], [-10.774, -0.526, 14.011], [-6.033, -0.536, 14.004], [-8.363, 1.377, 14.786], [-3.619, 1.38, 14.758], [-9.562, -3.333, 14.755], [-3.721, -1.097, 15.13], [-13.169, -1.073, 15.187], [-8.442, -1.071, 15.134], [-5.936, 1.6, 15.77], [-11.866, -3.056, 15.792], [-7.108, -3.016, 15.695], [-6.178, 4.849, 17.258], [-7.739, 7.448, 17.287], [-9.179, 4.588, 17.648], [-11.638, 2.77, 17.706], [-13.895, 0.861, 17.665], [-7.506, 2.23, 17.671], [-13.226, 5.097, 17.568], [-15.606, 3.4, 17.675], [-3.348, 3.678, 19.745], [-5.156, 6.021, 19.674], [-7.318, 4.215, 19.733], [-9.555, 2.465, 19.653], [-11.774, 0.688, 19.665], [-9.071, 6.61, 19.685], [-11.311, 4.826, 19.666], [-13.592, 3.064, 19.686], [-5.334, 3.938, 21.721], [-7.109, 6.303, 21.721], [-9.338, 4.529, 21.721], [-11.568, 2.755, 21.721], [-13.798, 0.981, 21.721], [-7.564, 2.164, 21.721], [-13.343, 5.12, 21.721], [-15.573, 3.346, 21.721], [-3.332, 3.642, 23.759], [-5.106, 6.007, 23.759], [-7.336, 4.233, 23.759], [-9.566, 2.46, 23.759], [-11.796, 0.686, 23.759], [-9.111, 6.598, 23.759], [-11.341, 4.825, 23.759], [-13.57, 3.051, 23.759]]}, "notes_on_the_results": {"warnings": ["The first layer's atoms have moved sideways against one another by 0.6 Å in rms, so that layer has turned or rearranged under the rest of the film, and the results are for that structure. In PET-MAD this placing takes 1.52 J/m² to part, against a median of 1.50 for all 16.", "Relaxed from where they part, the two sides would give 1.89 J/m². The work to part is less, since a side lies lower when it's relaxed as it was first made."]}, "run_times": ["search of a film's placings with PET-MAD (86 atoms): 71 s on 16 vCPUs (AMD EPYC).", "r²SCAN+rVV10 relaxation of a slab, 5 runs (32 to 86 atoms): 56 to 253 s each on 16 vCPUs (AMD EPYC, Intel Xeon)."]}